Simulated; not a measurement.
{"formula": "Ni2SnTe3", "space_group": "P-3m1", "property": "plasma frequency and Fermi velocity", "method": {"name": "r²SCAN+rVV10", "program": "The DFT code and BoltzTraP2 26.3.1", "known_error": "In our tests on 28 metals, its plasma frequencies missed the measured ones by 13% in the median and were mostly too high, most of all in the magnets Fe and FeSn, at 1.7 and 2.6 times the measured."}, "notes": ["BoltzTraP2 interpolated the bands from 1539 irreducible k-points. The sums over the Fermi surface are at 300 K, without spin–orbit coupling. The plasma frequency is Drude's, unscreened. All electrons are taken to have one mean free path λ, which isn't calculated. Correlations that make electrons heavier are left out."], "structure": {"cell": {"a": 7.64, "c": 5.301}, "sites": [["Ni", "1a", 0, 0, 0], ["Ni", "3e", 0.5, 0, 0], ["Sn", "2d", "1/3", "2/3", 0.2758], ["Te", "6i", 0.1714, 0.8286, 0.7588]], "relaxed_in": "r²SCAN+rVV10", "starting_structure": "a calculated one from the Alexandria database"}, "values": {"plasma_frequency_eV": 3.91, "rms_fermi_velocity_1e5_m_per_s": 4.62, "resistivity_times_mean_free_path_1e-16_ohm_m2": 16.4, "lowest_plasma_frequency_eV": 3.28, "highest_plasma_frequency_eV": 4.19, "resistivity_times_mean_free_path_along_best_axis_1e-16_ohm_m2": 14.6, "resistivity_times_mean_free_path_along_worst_axis_1e-16_ohm_m2": 22.0}, "ground_state": {"method": "r²SCAN+rVV10", "program": "dft", "energy_above_hull_meV_per_atom": 45, "magnetic_order": "none"}, "notes_on_the_results": {"notes": ["The plasma frequency is 4.19 eV in the ab plane and 3.28 along c, with a root mean square of 3.91. On their own k-mesh, these sums have 0.61 states per eV and atom at the Fermi level.", "The resistivity times λ is 14.6 × 10⁻¹⁶ Ω m² in the ab plane and 22.0 along c, with a harmonic mean of 16.4."]}, "run_times": {"this_property": ["r²SCAN+rVV10 single point with band energies, 12 runs (12 atoms, 200 k-points): from 9 s (bands at 37 k-points) to 70 s (bands at 513 k-points) on 16 vCPUs (AMD EPYC), summing to 5.1 min.", "BoltzTraP2, band interpolation and Boltzmann transport, 5 runs (12 atoms): from 4 s (6 bands, 37 irreducible k-points) to 17 s (6 bands, 1,539 irreducible k-points) on 4 vCPUs (AMD EPYC), summing to 35 s.", "Together these used 84 vCPU-minutes."]}}